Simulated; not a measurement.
{"formula": "RbHgGeSe3", "space_group": "C2/m", "property": "electric field gradients and quadrupole couplings", "method": {"name": "r²SCAN+rVV10", "program": "dft", "known_error": "These runs use's own PAW data, which differ from the ground state's."}, "notes": ["The gradients are for atoms at rest. Vzz is the tensor's principal value of largest size. A coupling is the size of eQVzz/h, for the isotope's tabulated quadrupole moment Q (Stone, IAEA, INDC(NDS)-0833, 2021). A site's number counts its element's sites in the structure's order.", "Spin–orbit coupling is left out, which can move the gradients at and beside Hg. In our tests it moved some heavy elements' by next to nothing, and Bi's in Bi₂Se₃ by over half.", "We haven't compared a gradient at Hg with measurement, so the known error doesn't cover it.", "The remaining notes are on the crystal's structure and ground state.", "Without spin–orbit coupling, a narrow gap in r²SCAN+rVV10 of a compound of Sb, Te, Hg or Tl can be too wide as well as too narrow."], "structure": {"cell": {"a": 12.09, "b": 7.781, "c": 8.623, "beta": 117.52}, "sites": [["Rb", "4i", 0.1852, 0, 0.7115], ["Hg", "4g", 0, 0.2381, 0], ["Ge", "4i", 0.4688, 0, 0.3416], ["Se", "4i", 0.2621, 0, 0.1411], ["Se", "8j", 0.0789, 0.2516, 0.3201]], "relaxed_in": "r²SCAN+rVV10", "starting_structure": "a calculated one from the Alexandria database"}, "values": {"sites": {"Rb": {"Vzz_1e21_V_per_m2": -2.01, "asymmetry": 0.4, "isotope": "87Rb", "quadrupole_coupling_size_MHz": 6.5, "highest_NQR_line_MHz": 3.34}, "Hg": {"Vzz_1e21_V_per_m2": -65.2, "asymmetry": 0.22, "Vzz_axis": "towards a neighbouring Se", "isotope": "201Hg", "quadrupole_coupling_size_MHz": 610, "highest_NQR_line_MHz": 307}, "Ge": {"Vzz_1e21_V_per_m2": -6.91, "asymmetry": 0.38, "isotope": "73Ge", "quadrupole_coupling_size_MHz": 32.8, "highest_NQR_line_MHz": 5.39}, "Se1": {"Vzz_1e21_V_per_m2": 40.0, "asymmetry": 0.05}, "Se2": {"Vzz_1e21_V_per_m2": -36.7, "asymmetry": 0.54}}}, "ground_state": {"method": "r²SCAN+rVV10", "program": "dft", "energy_above_hull_meV_per_atom": 42, "magnetic_order": "none"}, "run_times": {"this_property": ["r²SCAN+rVV10 single point with electric field gradients (12 atoms, 120 k-points): 23 s on 4 vCPUs (Intel Xeon)."]}}